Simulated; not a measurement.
{"formula": "KBePO4", "space_group": "Pna2_1", "property": "lattice thermal conductivity", "of": {"temperature_K": 300}, "method": {"name": "the phonons' Boltzmann equation with three-phonon, four-phonon and isotope scattering, and wave-like tunnelling between branches, on forces from r²SCAN", "program": "The DFT code, and phono3py 4.13, with our own scripts for the force constants, the four-phonon rates and the isotopes' scattering", "known_error": "In our test of r²SCAN near 300 K on 44 crystals that are bonded in three dimensions, it lay typically 13% above single crystals' measured values and 50% above polycrystals', and one in ten was off by a factor of 2. Our first tests had four-phonon rates from the quartic constants alone. With this record's method, on r²SCAN's or r²SCAN+rVV10's forces from the DFT code, 68 crystals' conductivities near 300 K lay a median of 12% above their measured values, and missed them by a factor of 1.3 on average. Most of those have no molecular ion."}, "notes": ["The conductivity is a mean over directions, for the perfect lattice as it is at 0 K, whether or not that survives to this temperature.", "The force constants were fitted to the forces in 70 randomly displaced supercells, with Born charges found by perturbation theory with r²SCAN.", "The strongest bonds set the cubic forces' share, which says little of a loosely held atom.", "The carriers' medians are weighted by the heat that each mode carries, and that of the free path needn't be the product of the other two. These medians follow whichever modes still carry the heat, so more scattering can raise them.", "The carriers' speed along a direction is only its part that way, and the figures that name no direction are of the mean.", "Branches are counted from the lowest at each wavevector.", "The phonons' mesh has 225 wavevectors, and a listed mode's share of the heat is that of all its equivalent wavevectors together. The modes nearest Γ also stand for the longer waves that the mesh misses, so their shares, and those of the lowest frequencies, depend on the mesh. The four-phonon rates are sampled at random, so the lifetime and share of a mode that is scattered mostly that way can be far off.", "Tunnelling between branches is in the conductivity, and is left out of the shares of the heat and of the medians.", "An element's sites are numbered in the order in which the structure lists them.", "Wavevectors q are in the reciprocal axes of the conventional cell.", "The remaining notes are on the crystal's structure and ground state.", "The gap in r²SCAN is typically 20 to 30% too narrow, by our tests."], "values": {"conductivity_W_per_m_K": 1.8, "conductivity_by_axis_W_per_m_K": {"a": 1.0, "b": 1.8, "c": 2.4}, "isotopically_pure_conductivity_W_per_m_K": 1.8, "conductivity_in_100_nm_grains_W_per_m_K": 1.6, "conductivity_by_axis_within_one_100_nm_grain_W_per_m_K": {"a": 0.97, "b": 1.7, "c": 2.2}, "frequency_below_which_heat_is_carried_in_100_nm_grains_cm-1": {"50%": 109, "90%": 533}, "percent_of_heat_by_the_lowest_three_branches_in_100_nm_grains": 31, "lattice_thermal_diffusivity_mm2_per_s": 0.84, "isochoric_heat_capacity_MJ_per_m3_K": 2.11, "heat_carriers": {"median_free_path_nm": null, "median_speed_km_per_s": 2.5, "median_lifetime_ps": null, "percent_of_heat_capacity_that_carries_half_the_heat": null}, "heat_carriers_along_the_best_direction": {"median_speed_km_per_s": 2.0, "median_lifetime_ps": null, "percent_of_heat_capacity_that_carries_half_the_heat": null}, "heat_carriers_along_the_worst_direction": {"median_speed_km_per_s": 1.4, "median_lifetime_ps": null, "percent_of_heat_capacity_that_carries_half_the_heat": null}, "frequency_below_which_heat_is_carried_cm-1": {"50%": 85, "90%": 525}, "percent_of_heat_by_frequency_cm-1": {"0 to 100": 53, "100 to 200": 17, "200 to 300": 11, "300 to 400": 2, "400 to 500": 4, "500 to 600": 8, "over 600": 4}, "percent_of_heat_by_branch": {"1": 8, "2": 11, "3": 14, "4": 12, "5": 5, "6": 1, "7 to 84": 48}, "modes_that_carry_the_most_heat": [{"branch": 5, "at": "q = (1/5, 0, 1/9)", "equivalent_wavevectors": 4, "frequency_cm-1": 67, "speed_km_per_s": 5.5, "lifetime_ps": null, "percent_of_heat": null}, {"branch": 4, "at": "q = (0, 0, 1/9)", "equivalent_wavevectors": 2, "frequency_cm-1": 54, "speed_km_per_s": 6.7, "lifetime_ps": null, "percent_of_heat": null}, {"branch": 2, "at": "q = (0, 0, 1/9)", "equivalent_wavevectors": 2, "frequency_cm-1": 32, "speed_km_per_s": 4.1, "lifetime_ps": null, "percent_of_heat": null}, {"branch": 1, "at": "q = (0, 0, 1/9)", "equivalent_wavevectors": 2, "frequency_cm-1": 27, "speed_km_per_s": 3.8, "lifetime_ps": null, "percent_of_heat": null}, {"branch": 2, "at": "q = (0, 1/5, 0)", "equivalent_wavevectors": 2, "frequency_cm-1": 35, "speed_km_per_s": 4.1, "lifetime_ps": null, "percent_of_heat": null}, {"branch": 3, "at": "q = (1/5, 1/5, 1/9)", "equivalent_wavevectors": 8, "frequency_cm-1": 53, "speed_km_per_s": 3.4, "lifetime_ps": null, "percent_of_heat": null}, {"branch": 4, "at": "q = (0, 1/5, 0)", "equivalent_wavevectors": 2, "frequency_cm-1": 50, "speed_km_per_s": 5.2, "lifetime_ps": null, "percent_of_heat": null}, {"branch": 1, "at": "q = (1/5, 0, 0)", "equivalent_wavevectors": 2, "frequency_cm-1": 27, "speed_km_per_s": 3.2, "lifetime_ps": null, "percent_of_heat": null}], "heat_capacity_weighted_anharmonic_linewidth_percent_of_frequency": 3.4, "cubic_forces_at_classical_thermal_displacements_percent_of_harmonic": 15, "four_phonon_percent_of_heat_carrying_phonons_scattering": 16, "tunnelling_percent_of_conductivity": 26}, "structure": {"cell": {"a": 8.342, "b": 8.503, "c": 4.93}, "sites": [["K", "4a", 0.0019, 0.2133, 0], ["Be", "4a", 0.1836, 0.4113, 0.5112], ["P", "4a", 0.191, 0.5813, 0.0126], ["O", "4a", 0.009, 0.5914, 0.0126], ["O", "4a", 0.241, 0.2388, 0.6096], ["O", "4a", 0.2474, 0.043, 0.2255], ["O", "4a", 0.2486, 0.4513, 0.2085]], "relaxed_in": "r²SCAN", "starting_structure": "a measured one from the Crystallography Open Database"}, "ground_state": {"method": "r²SCAN", "program": "dft", "energy_above_hull_meV_per_atom": 0, "magnetic_order": "none"}, "notes_on_the_results": {"notes": ["The isotopes' scattering is by Tamura's formula, with each atom's density of modes from our own sum over 11,904 wavevectors, in place of phono3py's widths.", "The four-phonon rates are our own sum of the golden rule. Beside the quartic constants, their amplitude has the cubic ones in second order, which cancel much of the quartic term where stiff bonds swing.", "Resonances, which the three-phonon rates already count, are subtracted from the four-phonon ones, and a rate that then falls below zero is set to zero.", "In a piezoelectric crystal single modes' lifetimes are sensitive to the dynamical quadrupoles, which are left out. So the listed modes have no lifetimes or shares of the heat, and only the speed is given for the carriers.", "The conductivity would be 16% higher without four-phonon scattering, and 2% lower in the relaxation-time approximation.", "Our own correction for the longest sound waves, which phono3py's mesh samples poorly, gives 9% of the conductivity.", "The grains' walls are taken to scatter every phonon. The conductivity in grains includes 0.46 W/(m K) of tunnelling, which was calculated again with the walls' scattering added to the modes' widths. The values by axis within one grain include tunnelling.", "Tunnelling isn't calculated again for the mean values without four-phonon scattering and with one isotope of each element, but is held at 0.46 W/(m K).", "By the fitted force constants, the lowest optical mode at Γ is 26 cm⁻¹, with 77% of its kinetic energy on O (34% on O1 and 23% on O2) and 19% on K; and the lowest mode of the waves that double the cell, at q = (1/2, 0, 0), is 51 cm⁻¹, with 51% of its kinetic energy on O (16% on O2 and 15% on O3), 28% on K and 17% on P. Under 40 cm⁻¹ the fit can be off by tens of cm⁻¹, and can hide a weak instability. A mode can be low because its atoms are heavy, so these shares needn't show which atom is held most loosely.", "A separate calculation of its harmonic spectrum, by frozen waves, found no imaginary mode at its own wavevectors."]}, "run_times": {"this_property": ["Drawing of randomly displaced supercells: 3 s on 4 vCPUs (AMD EPYC).", "r²SCAN single point, 74 runs: from 6 s (112 atoms, 3 k-points) to 21 s (140 atoms, 4 k-points) on 16 vCPUs (AMD EPYC), summing to 15 min.", "r²SCAN DFPT permittivity and Born charges with their ground state (28 atoms, 24 k-points, further k-points of its own for the field's response): 17 s on 16 vCPUs (AMD EPYC).", "phono3py and our own script, phonon Boltzmann transport with three-phonon scattering and randomly sampled four-phonon processes, after a fit of force constants to given forces (28 atoms, 225 three-phonon q-points): 12 min on 16 vCPUs (Intel Xeon).", "Together these used 7.2 vCPU-hours."]}}